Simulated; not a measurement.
{"property": "adsorption energy", "adsorbate": "Hacac", "adsorbate_name": "acetylacetone (enol)", "adsorbate_formula": "C5H8O2", "surface": "a free monolayer of WS₂", "series": ["Adsorption of Hacac on layered materials, changing the material"], "definition": "The energy of the slab with one adsorbate, less those of the relaxed clean slab and the free adsorbate, so that a negative one means binding. It has no zero-point, thermal or spin–orbit term.", "method": "Plane-wave PAW DFT, with a dipole correction and Gaussian smearing of 0.01 eV, extrapolated to none. r²SCAN+rVV10 relaxed the slabs at a cutoff of 570 eV with a shifted 2×2 mesh. rev-vdW-DF2, RPBE-D3, HSE06-D3 and ωB97M-V are self-consistent single points on those structures, at 510 eV (570 for ωB97M-V). D3 is the dftd3 library's, with zero damping for RPBE and Becke–Johnson damping for HSE06. The free adsorbate is in a box, at Γ, relaxed from a conformer that the learned potential OrbMol chose. The DFT code's cutoffs are the middle of a smooth edge, and its single points have its search for lower electronic states. The slab's runs have no spin, and that with the adsorbate was tested for a magnetic state.", "slab": "The sheet has the bulk crystal's lattice, and one atom is held so that it can't drift. Its cell has 32 S and 16 W, and one adsorbate on one side, which is 0.72 per nm².", "search": "The learned potential PET-MAD with D3 and another learned potential proposed poses from 240 starts and 48 further moves. DFT took a few steps in 10 trials, and went on to relax 4. The search was for the whole molecule, and didn't look for its reactions, whose products may lie much lower. Starts were put in contact, so a barrier may lie between the gas and a structure here.", "known_errors": "Against 9 measured energies of hydrocarbons, N₂ and CO on graphite or graphene, r²SCAN+rVV10 passed our check. It missed them by 0.01 eV on average (3% of their mean), and changes between like cases by 0.02 eV (7%). The other methods' errors in the energies were 6% in rev-vdW-DF2 and 6% in RPBE-D3. No other layered crystal was checked, so this case counts as unchecked. In 76 adsorptions of molecules on silicon and, less often, its oxide and nitride, mostly weak ones, the mean differences from our values corrected to CCSD(T) were 8% (0.05 eV) for r²SCAN+rVV10, 10% for rev-vdW-DF2, 12% for ωB97M-V, 15% for RPBE-D3 and 17% for HSE06-D3. In 70 random cases, two searches that were at least as thorough as this one differed by over 0.05 eV in five (by up to 1.2 eV, or about 50%), and in a sixth only one of them found a minimum with the molecule whole. So a lower structure is missed in a few per cent or more. In 25 cases, 1.3 to 2 times the area moved the energy by 0.02 eV on average (1%), and 0.19 at most. In 27 cases on nine crystalline faces, a slab half as thick again moved it by 0.01 eV on average (1%) and 0.08 at most, but on rutile TiO₂(110) the thickness moved it by up to 0.3 eV (12%).", "adsorption_energy_eV": {"r²SCAN+rVV10": -0.54, "rev-vdW-DF2": -0.5, "RPBE-D3": -0.57, "HSE06-D3": -0.73, "ωB97M-V": -0.66}, "agreement": "The 5 functionals agree on the sign. They span 0.23 eV, or 43% of r²SCAN+rVV10's value.", "log10_of_the_desorption_rate_per_s": {"about": "Only an estimate, which takes the binding energy for the barrier. Its prefactor of 1e16 per second is assumed, and could be off by two or three powers of ten. Each 0.1 eV of error in the energy is about another, and r²SCAN+rVV10 mostly binds too strongly, so the true rate is probably higher, and may lie outside the range. A reaction may come first.", "150 °C": {"r²SCAN+rVV10": 10, "range_over_the_functionals": [7, 10]}, "300 °C": {"r²SCAN+rVV10": 11, "range_over_the_functionals": [10, 12]}}, "in_r²SCAN+rVV10": {"geometry": {"about": "A bond here is a distance within 0.4 Å of the sum of two covalent radii, or 0.3 Å with H.", "binding": "No atom of it is within bonding distance of the surface, and it has no ordinary hydrogen bond.", "pair_that_comes_nearest_to_a_bond_ang": {"adsorbate H to surface S": 2.9}, "height_of_its_lowest_O_over_the_outermost_S_ang": 3.02, "largest_move_in_the_slab_but_for_H_ang": {"S": 0.01}, "shortest_distance_to_its_periodic_images_ang": 6.33}, "parts_of_the_energy_eV": {"straining_the_slab": 0.0, "straining_the_adsorbate": 0.01, "between_its_periodic_images_without_the_slab": -0.01, "joining_the_two_in_those_shapes": -0.54}, "rVV10's_term_within_the_whole_eV": -0.38, "bader_charges_e": {"net_on_the_adsorbate's_atoms": -0.01}, "dipole_of_the_free_adsorbate_debye": 3.12, "shift_of_the_vacuum_level_on_adsorption_eV": -0.22, "structure": {"about": "In Å, from the slab's nearest atom, with z along the outward normal.", "cell_ang": [[12.682, 0.0, 0.0], [-6.341, 10.983, 0.0], [0.0, 0.0, 24.0]], "adsorbate": ["C -5.81 -1.17 3.36", "C -4.45 -0.55 3.20", "O -4.35 0.68 3.02", "C -3.30 -1.39 3.28", "C -2.04 -0.84 3.23", "C -0.78 -1.61 3.38", "O -1.88 0.46 3.06", "H -5.95 -1.98 2.65", "H -6.59 -0.42 3.22", "H -5.90 -1.60 4.36", "H -3.41 -2.46 3.42", "H -0.26 -1.28 4.28", "H -0.97 -2.68 3.44", "H -0.12 -1.41 2.53", "H -2.83 0.83 3.00"], "nearest_atoms_of_the_slab": ["S 0.00 0.00 0.00", "S -4.75 -2.75 0.00", "S -3.17 0.00 -0.01", "S -1.59 -2.75 0.00", "S -6.33 0.00 0.00", "S 1.59 -2.75 0.01", "S -7.92 -2.75 0.01", "S -4.75 2.74 0.01", "S -1.58 2.74 0.01", "W 0.00 -1.83 -1.56"]}}, "orbital_levels_from_the_vacuum_eV": {"about": "A thin slab's edges differ from a thick crystal's, and may be those of either face. An empty level within 1.2 eV of the vacuum is left out.", "r²SCAN+rVV10": {"clean_slab_over_the_whole_zone": {"highest_filled": -5.95, "lowest_empty": -3.98}, "free_adsorbate": {"highest_filled": -6.14, "lowest_empty": -2.11}, "clean_slab_on_the_mesh": {"highest_filled": -6.01, "lowest_empty": -3.9}, "with_the_adsorbate_on_the_mesh": {"highest_filled": -5.78, "lowest_empty": -3.68, "shares_of_those_on_the_adsorbate": [0.01, 0.0]}}, "HSE06": {"clean_slab_over_the_whole_zone": {"highest_filled": -6.12, "lowest_empty": -3.79}, "free_adsorbate": {"highest_filled": -6.67, "lowest_empty": -1.78}, "clean_slab_on_the_mesh": {"highest_filled": -6.19, "lowest_empty": -3.69}, "with_the_adsorbate_on_the_mesh": {"highest_filled": -5.98, "lowest_empty": -3.49, "shares_of_those_on_the_adsorbate": [0.0, 0.0]}}}, "runs_below": "They are those on the slab with its adsorbate, and any that ran out of memory. The references' had like inputs, and are left out with their warnings. The first steps were stopped after six on purpose, which the DFT code can call a failure.", "run_times": ["relaxations with a learned potential, and not DFT (63 atoms): 17 s on one shared H100.", "search for poses with the learned potential PET-MAD-S 1.6.0 and D3 (63 atoms): 1,021 s on 16 vCPUs (AMD EPYC).", "r²SCAN+rVV10 first steps from several poses in the DFT code, 3 runs (63 atoms): 294 to 675 s each on 8 vCPUs (AMD EPYC).", "r²SCAN+rVV10 relaxation, 4 runs (63 atoms): 53 to 803 s each on 8 vCPUs (AMD EPYC).", "r²SCAN+rVV10 single point, 2 runs (63 atoms): 610 to 766 s each on 8 vCPUs (AMD EPYC).", "rev-vdW-DF2 and RPBE single points (63 atoms): 79 s on 8 vCPUs (AMD EPYC).", "HSE06 single point (63 atoms): 20 s on one H200.", "ωB97M-V single point (63 atoms): 43 s on one H200."]}